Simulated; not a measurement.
{"what": "The passage of one Pb atom through monolayer 1H-MoS₂ with one Mo vacancy.", "series": ["Metals through monolayer 1H-MoS₂ with one Mo vacancy (the metal changes)", "Pb through openings in monolayer 1H-MoS₂ (the opening changes)", "Pb through sheets with one metal vacancy (the sheet changes)"], "method": "Plane-wave PAW DFT in our DFT code, with a smooth cutoff about 450 eV, Gaussian smearing of 0.01 eV, a dipole correction and a search for lower electronic states at each minimum and top. Structures, and every value that names no other method, are from r²SCAN+rVV10 on Γ alone, at its own lattice constant. The values of HSE06+rVV10, rev-vdW-DF2, RPBE are single points at those structures, and not their own minima or saddles. HSE06's rVV10 has our DFT code's own fitted damping. RPBE has no dispersion. VASP 6.6.1 repeated r²SCAN+rVV10's single points with its own PAW datasets, at 600 eV. Each value under energies includes the change that r²SCAN+rVV10 gave on a Γ-centred 3×3 k-mesh. The periodic cell is neutral, with one guest, and the sheet free-standing, with no substrate, metal film or field. Energies are static, with no zero-point or thermal terms, and with collinear spin and no spin–orbit coupling.", "search": "The learned potential PET-MAD-S 1.6 proposed the structures: it dropped the atom on up to ten spots of each face (or of one, where they're alike) and put it at 16 random places in the sheet, all within 2.4 Å of the defect's middle, and relaxed 2 ways through, of which 1 had its minima relaxed in DFT. The minima and tops given here were then relaxed in r²SCAN+rVV10, with every atom free and the cell fixed, the tops by a climbing elastic band. The atom was also dropped into the widest channel in r²SCAN+rVV10 itself. The path is the lowest over all those hops, which may be joined through copies by symmetry. Hops that looked far lower than the highest weren't climbed. No path was tried on which the atom stays behind in place of one of the sheet's, so a lower route may exist.", "lab_check": "The barriers are unchecked, as we found no measured one for a metal's passage through a known opening. Against related measurements, mostly on supported sheets or bulk crystals, r²SCAN+rVV10 missed two of our marks. Taking a top under the free atom's energy plus 0.3 eV as passable, it gave 4 of 5 reported outcomes (3 of them inferred with DFT's help), but not the only one that was blocked, Au at bilayer silica. For K on graphene it gave a binding 46% (0.46 eV) stronger, and a height just over 7% lower, than those on graphite, against marks of 25% and 7%. It met our marks on 6 bond lengths in graphene's holes (1.2% off on average; 4 are EXAFS fits of N-doped carbon powders) and on adatoms' sites and magnetism (5 of 6 right, but not Co's site).", "known_errors": "The search can miss a lower path or minimum. A second one, with other random starts and twice the effort, moved 5 of 58 random cases' barriers by over 0.1 eV: one down by 0.4 eV (53%), and four up by 8 to 14%. Another learned potential led DFT to a barrier over 0.1 eV lower in 2 of 27 (by 4 to 5%), and to such a deeper minimum in 1 of 28 (by 7% of its binding). Cells about twice as large moved 10 barriers by 0.05 eV on average (1.5% of their mean, but 45% of the smallest), and their binding energies by up to 7%, though the cases that depend most on the k-mesh weren't among them. In 4 cases VASP, on the same structures, differed by up to 0.02 eV in the barrier (at most 8%) and up to 0.13 eV in the binding energy (29% of that one).", "definitions": "A minimum counts if the guest has pulled none of the sheet's atoms from its place and lies within 3.2 Å of the defect's axis, or else only where no other was found. A landing is the lowest such one that an atom dropped from that side relaxed into, which can lie within the sheet, or at which the proposed paths stopped at over 2.1 Å from the middle on that side, if the way from there has the same top. A barrier is the path's top over that landing, so it leaves out the energy to get away again afterwards. The binding energy is the free atom's and the empty sheet's, less that of the deepest minimum that counts, which needn't lie on the path. A height is over the sheet's middle plane, as that lies about the atom. The solid metal is fcc Pb.", "empty_sheet": {"cell": "Mo26S54", "unstrained_lattice_constant_A": 3.172, "faces_are_alike": true, "widest_straight_channel_radius_to_the_nuclei_A": 1.92, "cell_moment_muB": {"r²SCAN+rVV10": 0.0, "HSE06+rVV10": 0.0, "rev-vdW-DF2": 0.0, "RPBE": 0.0, "r²SCAN+rVV10 in VASP": 0.0}, "highest_filled_and_lowest_empty_level_from_the_upper_vacuum_eV": {"r²SCAN+rVV10": [-5.96, -5.46], "HSE06+rVV10": [-6.27, -5.38]}, "about": "This is the lowest form that was found from starts near the plain cut. One whose atoms have hopped to other sites could be lower.", "largest_move_as_the_opening_relaxed_A": 0.09}, "free_atom_moment_muB": {"r²SCAN+rVV10": 2.0, "HSE06+rVV10": 2.0, "rev-vdW-DF2": 2.0, "RPBE": 2.0, "r²SCAN+rVV10 in VASP": 2.0}, "outcome": "In r²SCAN+rVV10 the cell's moment is 0 μB at the upper landing and 2 at the top, so the barrier assumes that the spin changes freely on the way. In r²SCAN+rVV10 the opening holds the atom 3.0 eV more tightly than the perfect sheet does, so getting away costs more than passing.", "energies": {"barrier_from_above_eV": {"r²SCAN+rVV10": 1.29, "HSE06+rVV10": 1.04, "rev-vdW-DF2": 1.23, "RPBE": 1.43, "r²SCAN+rVV10 in VASP": 1.31}, "binding_energy_eV": {"r²SCAN+rVV10": 4.07, "HSE06+rVV10": 4.56, "rev-vdW-DF2": 3.86, "RPBE": 3.1, "r²SCAN+rVV10 in VASP": 4.06}, "top_over_the_free_atom_eV": {"r²SCAN+rVV10": -2.79, "HSE06+rVV10": -3.52, "rev-vdW-DF2": -2.64, "RPBE": -1.68, "r²SCAN+rVV10 in VASP": -2.75}, "deepest_minimum_over_the_solid_metal_eV": {"r²SCAN+rVV10": -0.97}, "top_over_the_solid_metal_eV": {"r²SCAN+rVV10": 0.32}, "deepest_minimum_over_an_adatom_on_the_perfect_sheet_eV": {"r²SCAN+rVV10": -2.96, "HSE06+rVV10": -3.45, "rev-vdW-DF2": -2.7, "RPBE": -2.51}, "top_over_an_adatom_on_the_perfect_sheet_eV": {"r²SCAN+rVV10": -1.67, "HSE06+rVV10": -2.41, "rev-vdW-DF2": -1.47, "RPBE": -1.08}}, "agreement": {"barrier_from_above": "The 4 functionals span 0.39 eV (30% of r²SCAN+rVV10's value), and agree on the sign.", "binding_energy": "The 4 functionals span 1.46 eV (36% of r²SCAN+rVV10's value), and agree on the sign.", "top_over_the_free_atom": "The 4 functionals span 1.84 eV (66% of r²SCAN+rVV10's value), and agree on the sign."}, "rates": {"about": "log₁₀ of the passages a second of an atom at the upper landing, by Arrhenius's law with an assumed, and not calculated, attempt frequency of 10¹³ per second. It leaves out getting away on the far side, and the atom's leaving by easier ways.", "at_100_C": {"r²SCAN+rVV10": -4.4, "HSE06+rVV10": -1.0, "rev-vdW-DF2": -3.6, "RPBE": -6.3, "spread_in_decades": 5.3}, "at_400_C": {"r²SCAN+rVV10": 3.3, "HSE06+rVV10": 5.2, "rev-vdW-DF2": 3.8, "RPBE": 2.3, "spread_in_decades": 2.9}}, "landing_from_above": {"height_A": 3.0, "nearest_neighbours_A": {"S": [2.59, 2.6, 2.6]}, "guest_hirshfeld_moment_muB": 0.0, "guest_bader_charge_e": 1.02, "largest_move_of_a_sheet_atom_A": 0.45, "cell_moment_muB": {"r²SCAN+rVV10": 0.0, "HSE06+rVV10": 0.0, "rev-vdW-DF2": 0.0, "RPBE": 0.0, "r²SCAN+rVV10 in VASP": 0.0}, "highest_filled_and_lowest_empty_level_from_the_upper_vacuum_eV": {"r²SCAN+rVV10": [-5.31, -4.91], "HSE06+rVV10": [-5.6, -4.78]}}, "top_of_the_path": {"height_A": 1.63, "nearest_neighbours_A": {"S": [2.49, 2.51, 2.51]}, "guest_hirshfeld_moment_muB": 0.04, "guest_bader_charge_e": 1.09, "largest_move_of_a_sheet_atom_A": 0.83, "cell_moment_muB": {"r²SCAN+rVV10": 2.0, "HSE06+rVV10": 2.0, "rev-vdW-DF2": 2.0, "RPBE": 2.0, "r²SCAN+rVV10 in VASP": 2.0}, "highest_filled_and_lowest_empty_level_from_the_upper_vacuum_eV": {"r²SCAN+rVV10": [-5.39, -5.02], "HSE06+rVV10": [-5.56, -4.86]}, "energy_of_bending_the_sheet_alone_eV": 1.87}, "path": {"about": "From above to below, in r²SCAN+rVV10, without the finer mesh. Energies count from the landing from above, and the images' include the smearing's entropy.", "steps": [{"minimum_eV": 0.0, "height_A": 3.0, "nearest_neighbours_A": {"S": [2.59, 2.6, 2.6]}}, {"hop": "climbed", "top_eV": 1.29, "images_height_A": [3.0, 2.43, 1.63, 0.79, 0.38, 0.01], "images_eV": [0.0, 0.47, 1.29, 0.66, 0.31, 0.18], "images_cell_moment_muB": [0.0, 0.0, 2.0, 2.0, 2.0, 2.0]}, {"minimum_eV": 0.18, "height_A": 0.01, "nearest_neighbours_A": {"S": [2.62, 2.62, 2.62, 2.62, 2.65, 2.66], "Mo": [3.3, 3.3, 3.31, 3.31]}}, {"hop": "a copy of another by symmetry", "top_eV": 1.29, "images_height_A": [-0.01, -0.38, -0.79, -1.63, -2.43, -3.0], "images_eV": [0.18, 0.31, 0.66, 1.29, 0.47, 0.0], "images_cell_moment_muB": [2.0, 2.0, 2.0, 2.0, 0.0, 0.0]}, {"minimum_eV": 0.0, "height_A": -3.0, "nearest_neighbours_A": {"S": [2.59, 2.6, 2.6]}}], "crosses_this_far_from_the_axis_A": 0.0}, "structures": {"about": "Cartesian positions in Å, from r²SCAN+rVV10, of the guest and of 24 of the sheet's atoms about its way.", "cell": [[14.276, 8.242, 0.0], [-14.276, 8.242, 0.0], [0.0, 0.0, 17.0]], "empty": ["Mo 3.17 -0.05 0.00", "S 4.79 -0.93 1.55", "S 4.79 -0.93 -1.55", "S -3.13 1.81 1.54", "S -3.13 1.81 -1.54", "S 1.66 -0.96 1.57", "S 1.66 -0.96 -1.57", "Mo -1.54 2.77 0.00", "S 0.00 1.92 1.57", "S 0.00 1.92 -1.57", "S -1.59 4.62 1.55", "S -1.59 4.62 -1.55", "Mo 1.54 2.77 0.00", "S 3.13 1.81 1.55", "S 3.13 1.81 -1.55", "S 1.59 4.61 1.55", "S 1.59 4.61 -1.55", "Mo -1.63 -2.72 0.00", "S 0.00 -3.61 1.55", "S 0.00 -3.61 -1.55", "Mo 1.63 -2.72 0.00", "Mo -3.17 -0.05 0.00", "S -1.66 -0.96 1.57", "S -1.66 -0.96 -1.57"], "landing_from_above": ["Pb 0.00 -0.05 3.15", "Mo 3.25 0.00 0.06", "S 4.87 -0.94 1.54", "S 4.77 -0.91 -1.56", "S -3.22 1.84 1.62", "S -3.12 1.81 -1.49", "S 1.91 -1.10 1.74", "S 1.63 -0.94 -1.41", "Mo -1.59 2.78 0.11", "S 0.00 2.20 1.87", "S 0.00 1.66 -1.20", "S -1.62 4.68 1.58", "S -1.57 4.55 -1.52", "Mo 1.59 2.78 0.11", "S 3.21 1.83 1.61", "S 3.12 1.81 -1.49", "S 1.62 4.68 1.58", "S 1.57 4.55 -1.52", "Mo -1.69 -2.75 0.00", "S 0.00 -3.60 1.52", "S 0.00 -3.57 -1.55", "Mo 1.69 -2.75 -0.01", "Mo -3.25 0.00 0.07", "S -1.92 -1.10 1.75", "S -1.61 -0.93 -1.39"], "top_of_the_path": ["Pb 0.00 0.11 1.92", "Mo 3.29 -0.05 0.11", "S 4.95 -0.97 1.55", "S 4.75 -0.92 -1.58", "S -3.23 1.83 1.66", "S -3.07 1.81 -1.42", "S 2.12 -1.24 1.84", "S 1.58 -0.91 -1.27", "Mo -1.61 2.89 0.22", "S 0.00 2.59 2.06", "S 0.00 1.63 -0.93", "S -1.66 4.81 1.61", "S -1.56 4.54 -1.51", "Mo 1.61 2.89 0.22", "S 3.23 1.83 1.66", "S 3.07 1.81 -1.42", "S 1.66 4.81 1.61", "S 1.56 4.54 -1.51", "Mo -1.69 -2.82 0.07", "S 0.00 -3.69 1.57", "S 0.00 -3.58 -1.50", "Mo 1.69 -2.82 0.07", "Mo -3.29 -0.05 0.10", "S -2.12 -1.24 1.84", "S -1.58 -0.91 -1.27"]}, "run_times": ["relaxation with r²SCAN+rVV10 in our DFT code (3 atoms): 6 s on 8 vCPUs (AMD EPYC).", "starting structures, relaxed by the learned potential PET-MAD-S 1.6 (80 atoms): 63 s on 4 vCPUs (AMD EPYC).", "r²SCAN+rVV10 relaxations in our DFT code, with searches for lower electronic states, 25 runs (80 to 81 atoms): 99 to 829 s each on 16 vCPUs (AMD EPYC).", "a search for resting places and paths, by the learned potential PET-MAD-S 1.6 (81 atoms): 216 s on 8 vCPUs (Intel Xeon).", "r²SCAN+rVV10 climbing elastic band in our DFT code, with a search for lower electronic states at its top (81 atoms): 675 s on 16 vCPUs (AMD EPYC).", "single points in our DFT code, with searches for lower electronic states, by r²SCAN+rVV10, rev-vdW-DF2, RPBE, 4 runs (1 to 81 atoms): 247 to 1,442 s each on 16 vCPUs (AMD EPYC).", "HSE06+rVV10 single point in our DFT code, started from r²SCAN+rVV10's, with searches for lower electronic states, 4 runs (1 to 81 atoms): 20 to 61 s each on one H200.", "single points in our DFT code, with searches for lower electronic states, by r²SCAN+rVV10 (80 atoms): 102 s on 16 vCPUs (AMD EPYC).", "r²SCAN+rVV10 relaxation of the solid metal in our DFT code (1 atoms): 16 s on 8 vCPUs (AMD EPYC)."]}